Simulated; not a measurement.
{"formula": "EuIn2As2", "space_group": "P6_3/mmc", "property": "relaxed structure and ground state", "method": {"name": "BLYP", "program": "dft", "in_general": "The crystal is relaxed with density functional theory in a plane-wave PAW code, using BLYP, a GGA functional, with spin. DFT starts from a learned potential's guess (PET-MAD or PET-OMat) where that lies near the starting structure, and from the starting structure too where the guess goes far. A few collinear magnetic orders are tried wherever a moment survives, and the relaxation keeps the starting symmetry unless such an order lowers it. All this is at 0 K, for perfectly ordered crystals, without zero-point energy, spin–orbit coupling, a Hubbard U or long-range dispersion forces."}, "notes": ["Eu's 4f electrons are in the valence. Functionals often place such levels poorly, and we haven't tested BLYP on them."], "caution": "Some of these results are doubtful; see the notes after them.", "values": {"volume_Å3_per_atom": 30.64, "density_g_per_cm3": 5.76, "formation_energy_eV_per_atom": -0.649, "band_gap_eV": 0.0, "magnetic_order": "ferromagnetic", "net_spin_moment_μB_per_formula_unit": 6.96, "largest_atomic_spin_moment_μB": 6.82}, "structure": {"cell": {"a": 4.384, "c": 18.411}, "sites": [["Eu", "2a", 0, 0, 0], ["In", "4f", "1/3", "2/3", 0.171], ["As", "4f", "1/3", "2/3", 0.6039]], "relaxed_in": "BLYP", "starting_structure": "a measured one from the Crystallography Open Database", "before_relaxation": {"space_group": "P6_3/mmc", "cell": {"a": 4.207, "c": 17.889}, "sites": [["Eu", "2a", 0, 0, 0], ["In", "4f", "1/3", "2/3", 0.1727], ["As", "4f", "1/3", "2/3", 0.6075]]}}, "measured": ["Measured at 90 K: a = 4.207 Å and c = 17.889 Å (Goforth et al., Inorganic Chemistry, 2008; COD 4306483). The relaxed volume is 11.8% larger. In the measured cell, the relaxed fractional coordinates put every atom within 0.07 Å of its measured place."], "notes_on_the_results": {"notes": ["Relaxed EuIn₂As₂: space group P6_3/mmc, 10 atoms in the primitive cell, 30.64 Å³ per atom, 5.76 g/cm³", "Neighbours: Eu has 6 As at 3.17 Å [EuAs₆ octahedron]. In has 3 As at 2.82 Å and 1 In at 2.91 Å [InAs₃, with angles of 102°]. As has 3 In at 2.82 Å and 3 Eu at 3.17 Å.", "Formation energy: −0.649 eV per atom, from bcc Eu (space group Im-3m, antiferromagnetic in BLYP), tetragonal In (space group I4/mmm) and grey As (space group R-3m).", "Magnetism: undecided, since the lowest states are too close to rank with confidence. One has opposed spins and no net moment, and the results here are for another, which is ferromagnetic, with a net moment of 6.96 μB per formula unit (μ₀M = 0.530 T). The moments within atomic spheres, whose radii are about 0.4 of each atom's shortest bond and so grow with it, are Eu 6.82 μB.", "This is the lowest state found from six collinear starts. On the structure relaxed from parallel spins, rougher runs with fewer k-points give the states these energies in meV per Eu, by the share of Eu–Eu pairs that are opposed: parallel, 0; none at 4.38 Å and half at 9.21 Å, +2.5; none at 4.38 Å and all at 9.21 Å, +4.1; 2/3 at 4.38 Å and none at 9.21 Å, +6.5. With the full k-points, and relaxed only where that promised a gain, the best other state of short period lies 3.8 meV per Eu higher. An order that turns over less often, as with two layers up and two down, or unevenly, as with one spin in four, lies closer to parallel spins, at +2.1 meV per Eu with the full k-points, but isn't counted as the best other state. The list leaves out further states, from +6.9 up.", "Band gap (BLYP): none, as the valence and conduction bands overlap, by at least 0.41 eV. The density of states at the Fermi level, averaged over about 0.1 eV, is 0.19 per eV per atom. Its spin polarisation is 72%, in favour of the majority spin."]}, "run_times": {"this_calculation": ["BLYP single point, 6 runs (spin-polarised): from 18 s (10 atoms, 128 k-points, light settings) to 85 s (10 atoms, 484 k-points) on 4 vCPUs (Intel Xeon), summing to 5.1 min.", "BLYP single point, 5 runs (spin-polarised): from 9 s to 43 s (both of those: 20 atoms, 64 k-points, light settings) on 16 vCPUs, summing to 1.9 min.", "BLYP relaxation (10 atoms, 243 k-points, spin-polarised, 6 steps): 12 s on 16 vCPUs (AMD EPYC).", "BLYP single point with band energies, 4 runs (10 atoms, 484 k-points, spin-polarised): from 8 s (bands at 23 k-points) to 32 s (bands at 24 k-points) on 16 vCPUs, summing to 77 s.", "Together these used 75 vCPU-minutes."]}}